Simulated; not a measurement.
{"formula": "Ti2Cu4Zn", "space_group": "Immm", "property": "Bader charges", "method": {"name": "r²SCAN, with Bader's analysis of the density", "program": "our DFT code", "known_error": "In our tests on over 100 crystals, our DFT code's and VASP's mean charges of an element differed by 0.01 e in the median, and by about 0.3 e at most, in perchlorates, where our DFT code's match a calculation with all the electrons."}, "notes": ["Sites are numbered by element in the order of the structure's list, and are given only where an element's atoms differ by 0.05 e or more.", "A Bader charge is not an oxidation state: in a salt it's usually smaller, and in an alloy it also counts how the atoms share the space.", "Our own script averages the atoms' charges, and gives any maximum of the density on a bond between two like atoms of a non-metal or metalloid to those atoms.", "Electrons between the atoms, as in an electride, count as an atom's unless the density has a maximum there."], "structure": {"cell": {"a": 2.555, "b": 4.163, "c": 17.323}, "sites": [["Ti", "4i", 0, 0, 0.4158], ["Cu", "4i", 0, 0, 0.1486], ["Cu", "4j", 0.5, 0, 0.274], ["Zn", "2a", 0, 0, 0]], "relaxed_in": "r²SCAN", "starting_structure": "a calculated one from the Alexandria database"}, "values": {"mean_charges_e": {"Ti": 1.04, "Cu": -0.33, "Zn": -0.75}, "charges_of_unlike_sites_e": {"Cu1": -0.48, "Cu2": -0.18}, "mean_basin_volumes_Å3": {"Ti": 11.4, "Cu": 13.1, "Zn": 16.9}}, "ground_state": {"method": "r²SCAN", "program": "our DFT code", "energy_above_hull_meV_per_atom": 81, "magnetic_order": "none"}, "run_times": {"this_property": ["Our DFT code, r²SCAN single point with Bader charges (7 atoms, 960 k-points): 28 s on 4 vCPUs (AMD EPYC)."]}}